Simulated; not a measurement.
{"formula": "Rb2KGdCl6", "space_group": "Fm-3m", "property": "Bader charges", "method": {"name": "r²SCAN+rVV10, with Bader's analysis of the density", "program": "our DFT code", "known_error": "In our tests on over 100 crystals, our DFT code's and VASP's mean charges of an element differed by 0.01 e in the median, and by about 0.3 e at most, in perchlorates, where our DFT code's match a calculation with all the electrons."}, "notes": ["A Bader charge is not an oxidation state: in a salt it's usually smaller, and in an alloy it also counts how the atoms share the space.", "Our own script averages the atoms' charges, and gives any maximum of the density on a bond between two like atoms of a non-metal or metalloid to those atoms.", "The remaining notes are on the crystal's structure and ground state.", "The gap of a halide in r²SCAN+rVV10 is typically 25 to 35% too narrow, by our tests.", "r²SCAN+rVV10 can choose the wrong magnetic order, or give one to a crystal that really has none."], "caution": "The crystal's structure or ground state is in some doubt; see the notes after the results.", "values": {"mean_charges_e": {"Rb": 0.92, "K": 0.83, "Gd": 2.09, "Cl": -0.79}, "mean_basin_volumes_Å3": {"Rb": 34.5, "K": 18.4, "Gd": 15.6, "Cl": 38.5}}, "structure": {"cell": {"a": 11.081}, "sites": [["Rb", "8c", 0.25, 0.25, 0.25], ["K", "4a", 0, 0, 0], ["Gd", "4b", 0.5, 0.5, 0.5], ["Cl", "24e", 0.2619, 0, 0]], "relaxed_in": "r²SCAN+rVV10", "starting_structure": "a calculated one from the Materials Project"}, "ground_state": {"method": "r²SCAN+rVV10", "program": "our DFT code", "energy_above_hull_meV_per_atom": 72, "magnetic_order": "ferromagnetic", "kind_of_order_is_decided_in_this_method": false}, "notes_on_the_results": {"notes": ["The remaining notes are on the crystal's structure and ground state.", "The magnetic order is undecided, since the lowest states are too close to rank with confidence. The spins lie 7.8 Å or more apart and hardly couple, so they would be paramagnetic at all but the lowest temperatures."]}, "run_times": {"this_property": ["Our DFT code, r²SCAN+rVV10 single point with Bader charges (10 atoms, 128 k-points, spin-polarised): 83 s on 4 vCPUs (Intel Xeon)."]}}